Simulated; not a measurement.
{"material": "amorphous Zn₄₆In₂₆Hf₁₅Ga₁₃ oxide", "nominal_atomic_percent": {"Ga": 5.54, "Hf": 6.4, "In": 11.09, "O": 57.36, "Zn": 19.62}, "how_its_cells_were_made": "The learned potential PET-MAD-S 1.6 cooled 6 melts of about 100 atoms (starting temperature 3100 to 3600 K) at 69 to 79 K/ps, with its pressure corrected to DFT's, to 45% of their starting temperature, and then to 300 K in a few ps. VASP, in r²SCAN+rVV10 without spin, then relaxed each glass's atoms and volume at 0 K. Springs kept the hot anions from pairing. So fast a quench leaves more disorder than a real glass has, and the composition may really crystallise or unmix.", "cell": "Number 4 of 6. One cell's values scatter about the glass's.", "atoms_in_the_cell": {"Ga": 5, "Hf": 7, "In": 11, "O": 57, "Zn": 19}, "structure": {"method": "A learned potential's quench, last relaxed in r²SCAN+rVV10 by our DFT code.", "cubic_cell_side_angstrom": 10.655, "positions_angstrom": {"Ga": [[10.11, 3.15, 3.25], [2.44, 2.25, 2.15], [4.52, 7.89, 0.01], [7.13, 2.63, 4.99], [5.45, 2.85, 2.05]], "Hf": [[9.18, 9.52, 8.44], [7.59, 8.53, 0.39], [9.69, 5.96, 8.93], [4.38, 9.6, 8.19], [4.36, 5.84, 8.29], [6.21, 0.92, 10.5], [9.16, 3.02, 10.43]], "In": [[4.71, 9.73, 2.32], [1.31, 6.07, 4.16], [3.56, 5.79, 1.71], [3.15, 3.13, 9.91], [9.9, 0.7, 5.24], [4.76, 4.46, 4.87], [1.46, 0.88, 7.29], [1.56, 8.13, 8.91], [6.65, 9.55, 5.4], [8.98, 5.61, 5.43], [9.09, 8.33, 3.31]], "O": [[7.62, 9.1, 7.15], [5.86, 4.65, 8.92], [0.23, 9.25, 2.3], [7.93, 6.31, 3.59], [10.21, 7.25, 4.76], [1.04, 2.17, 3.38], [2.46, 9.7, 7.43], [9.08, 7.42, 1.4], [2.58, 4.66, 5.26], [5.65, 9.59, 0.31], [6.25, 7.08, 0.84], [5.22, 0.74, 8.57], [8.81, 1.93, 3.85], [0.05, 4.22, 9.65], [4.45, 6.13, 3.66], [8.38, 5.11, 10.4], [2.42, 0.55, 1.48], [6.34, 0.92, 4.86], [3.73, 8.0, 1.69], [0.53, 6.75, 10.16], [9.74, 4.01, 1.68], [10.54, 5.14, 7.18], [2.27, 7.71, 5.05], [10.03, 0.23, 7.31], [4.76, 9.08, 6.24], [3.33, 3.99, 8.05], [8.24, 9.86, 1.79], [0.94, 10.18, 5.07], [3.26, 9.03, 9.77], [3.78, 6.17, 10.27], [8.51, 2.85, 8.55], [8.3, 3.65, 5.94], [6.14, 8.71, 3.54], [5.71, 3.19, 6.29], [1.47, 6.16, 2.09], [3.17, 1.6, 6.08], [7.88, 10.32, 9.83], [7.38, 2.38, 0.51], [4.66, 2.17, 0.26], [8.12, 5.92, 7.39], [5.28, 4.58, 1.43], [2.35, 3.77, 1.05], [0.17, 9.64, 9.9], [10.36, 1.53, 0.41], [5.14, 6.04, 6.4], [2.59, 6.69, 7.75], [5.32, 7.8, 8.72], [8.56, 9.93, 4.52], [5.89, 0.92, 2.06], [10.45, 7.97, 7.71], [3.48, 10.4, 3.83], [0.41, 2.3, 6.15], [6.34, 3.55, 3.62], [3.88, 2.71, 3.26], [10.48, 4.59, 4.3], [2.18, 1.5, 9.1], [8.45, 7.72, 9.42]], "Zn": [[1.79, 5.03, 7.11], [2.89, 9.6, 5.47], [0.74, 4.9, 0.69], [6.45, 5.13, 0.02], [7.56, 0.54, 3.04], [6.15, 6.82, 2.95], [4.42, 1.28, 4.56], [0.54, 8.4, 5.96], [7.01, 7.38, 7.83], [8.63, 5.58, 1.84], [4.47, 2.25, 7.41], [9.89, 10.47, 1.0], [0.49, 7.74, 1.15], [1.41, 0.44, 10.49], [7.15, 4.04, 7.64], [1.62, 10.28, 3.1], [4.11, 7.27, 5.36], [9.84, 3.27, 7.24], [1.92, 2.87, 5.04]]}}, "density": {"method": "The volume that VASP's r²SCAN+rVV10 gave after the learned potential's quench.", "known_error": "It was 4% from the measured density (root mean square) in 45 oxide glasses and dense films.", "g_per_cm3": 6.89}, "thermal_conductivity": {"method": "Calculated by the harmonic theory of Allen and Feldman, in r²SCAN+rVV10 without spin, by our plane-wave PAW DFT code. That relaxed the cell's atoms again at its volume, to 0.003 eV/Å, and found its force constants by perturbation theory, at 500 eV and Γ. They were interpolated to 4×4×4 wavevectors, with the long-ranged forces of the Born charges. A mode's diffusivity sums its couplings to the others by the heat flux, and we gave that sum's delta function a Gaussian's standard deviation of 0.99 meV, which is four spacings of the lower half of the modes. The modes have Bose–Einstein statistics, and the structure is frozen at every temperature. Anharmonicity, the long free paths of sound waves, any electrons' heat and a film's interfaces are left out.", "known_error": "It usually reads low, and it failed its check on films. For about 55 bulk oxide glasses at room temperature, it gave a median 0.8 of the measured value, and 0.65 to 1.1 for eight in ten. About a quarter of those were measured as diffusivities, which we multiplied by our own heat capacities. For 19 oxide and nitride films the median was 0.8 too, but that range was 0.5 to 1.6, and it predicted the changes between one laboratory's films no better than assuming none. In–Zn and In–Ga–Zn oxides read 0.45 to 0.75, and no oxide of Hf or Zr could be checked. Other temperatures are nearly unchecked, and the cold values can be much lower still, as Si₃N₄'s was at 100 K.", "at_300_k_w_per_m_k": 0.809, "along_x_y_and_z_at_300_k_w_per_m_k": [0.778, 0.785, 0.863], "by_temperature_w_per_m_k": {"100 K": 0.453, "150 K": 0.595, "200 K": 0.694, "250 K": 0.762, "300 K": 0.809, "400 K": 0.865, "500 K": 0.896, "600 K": 0.914}}, "dielectric_response": {"method": "Perturbation theory in r²SCAN+rVV10 by our DFT code, on a shifted 2×2×2 mesh, with the ions' part from the harmonic modes at Γ. One soft mode can dominate that part in a cell.", "known_error": "These weren't themselves checked against measurements. In 356 oxide cells both constants were a median 2% above those of a method in VASP, whose static constant erred by about 25% against measured oxides. That one was 1.6 to 1.8 times too high for five of nine films with much La or Zr, and only 0.4 to 0.6 of the four highest measured constants, those of Nb₂O₅, SrTa₂O₆, LaLuO₃ and a bismuth borate.", "electronic_dielectric_constant": 4.26, "static_dielectric_constant": 15.9, "mean_born_charges_e": {"Ga": 3.03, "Hf": 4.82, "In": 3.27, "O": -2.21, "Zn": 2.17}}, "run_times": ["r²SCAN+rVV10 relaxation, perturbation theory with a field and Allen–Feldman sums in our DFT code (99 atoms): 712 s on 16 vCPUs (AMD EPYC)."]}